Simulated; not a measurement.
{"formula": "TlHoTe2", "space_group": "R-3m", "property": "lattice thermal conductivity", "of": {"temperature_K": 300}, "method": {"name": "the phonons' Boltzmann equation with three-phonon, four-phonon and isotope scattering, and wave-like tunnelling between branches, on forces from r²SCAN+rVV10", "program": "Our DFT code, phono3py 4.13 and FourPhonon 1.3, with our own scripts for the force constants", "known_error": "In our test of r²SCAN near 300 K on 44 crystals that are bonded in three dimensions, it lay typically 13% above single crystals' measured values and 50% above polycrystals', and one in ten was off by a factor of 2."}, "notes": ["The crystal is taken as perfectly ordered, and any mixing of its elements on one kind of site, as in a solid solution, would usually lower the conductivity, and greatly if their masses differ widely.", "The conductivity is a mean over directions, for the perfect lattice as it is at 0 K, whether or not that survives to this temperature.", "The force constants were fitted to the forces in 108 randomly displaced supercells, with Born charges found by perturbation theory in our DFT code with r²SCAN.", "The strongest bonds set the cubic forces' share, which says little of a loosely held atom.", "The carriers' medians are weighted by the heat that each mode carries, and that of the free path needn't be the product of the other two. These medians follow whichever modes still carry the heat, so more scattering can raise them.", "Branches are counted from the lowest at each wavevector.", "The phonons' mesh has 3,969 wavevectors, and a listed mode's share of the heat is that of all its equivalent wavevectors together. The modes nearest Γ also stand for the longer waves that the mesh misses, so their shares, and those of the lowest frequencies, depend on the mesh. The four-phonon rates are sampled at random, so the lifetime and share of a mode that is scattered mostly that way can be far off.", "Tunnelling between branches is in the conductivity, and is left out of the shares of the heat and of the medians.", "The 4f levels of Ho, which scatter phonons and hold heat in a real crystal, are left out.", "Wavevectors q are in the reciprocal axes of the conventional cell.", "The vibrations are calculated without spin–orbit coupling, which can shift them with such heavy atoms.", "Our tests of these vibrations against measurement had no crystal with a partly filled 4f shell in the core.", "The remaining notes are on the crystal's structure and ground state.", "Ho is calculated as trivalent, with its 4f electrons held in the core, so their moment and levels are left out. Its PAW file is pslibrary's, regenerated with an added f projector that was set by agreement with VASP.", "Without spin–orbit coupling, a narrow gap in r²SCAN+rVV10 of a compound of Sb, Te, Hg or Tl can be too wide as well as too narrow.", "With spin–orbit coupling a gap in r²SCAN+rVV10 is usually too narrow, so it needn't be nearer the real one than the gap without.", "The ground state's values with spin–orbit coupling are our DFT code's without it, plus the changes that VASP finds in r²SCAN, since our DFT code can't add it with our PAW files that hold 4f electrons in the core."], "caution": "The crystal's structure or ground state is in some doubt; see the notes after the results.", "values": {"conductivity_W_per_m_K": 1.3, "conductivity_by_axis_W_per_m_K": {"a": 1.4, "b": 1.4, "c": 1.2}, "isotopically_pure_conductivity_W_per_m_K": 1.3, "conductivity_in_100_nm_grains_W_per_m_K": 1.0, "conductivity_by_axis_within_one_100_nm_grain_W_per_m_K": {"a": 1.1, "b": 1.1, "c": 0.78}, "frequency_below_which_heat_is_carried_in_100_nm_grains_cm-1": {"50%": 33, "90%": 114}, "percent_of_heat_by_the_lowest_three_branches_in_100_nm_grains": 67, "lattice_thermal_diffusivity_mm2_per_s": 1.1, "isochoric_heat_capacity_MJ_per_m3_K": 1.21, "heat_carriers": {"median_free_path_nm": 16, "median_speed_km_per_s": 1.4, "median_lifetime_ps": 10, "percent_of_heat_capacity_that_carries_half_the_heat": 2.1}, "frequency_below_which_heat_is_carried_cm-1": {"50%": 29, "90%": 103}, "percent_of_heat_by_frequency_cm-1": {"0 to 20": 32, "20 to 40": 41, "40 to 60": 9, "60 to 80": 7, "80 to 100": 1, "100 to 120": 4, "120 to 140": 6, "over 140": 1}, "percent_of_heat_by_branch": {"1": 33, "2": 25, "3": 17, "4": 4, "5": 6, "6": 4, "7 to 12": 11}, "modes_that_carry_the_most_heat": [{"branch": 3, "at": "q = (1/21, 0, 0)", "equivalent_wavevectors": 6, "frequency_cm-1": 12, "speed_km_per_s": 3.1, "lifetime_ps": 58, "percent_of_heat": 3.7}, {"branch": 1, "at": "q = (0, 1/21, 1/3)", "equivalent_wavevectors": 6, "frequency_cm-1": 9, "speed_km_per_s": 1.6, "lifetime_ps": 210, "percent_of_heat": 3.2}, {"branch": 2, "at": "q = (1/21, 0, 1/3)", "equivalent_wavevectors": 6, "frequency_cm-1": 10, "speed_km_per_s": 1.8, "lifetime_ps": 160, "percent_of_heat": 3.1}, {"branch": 3, "at": "q = (0, 0, 1/3)", "equivalent_wavevectors": 2, "frequency_cm-1": 13, "speed_km_per_s": 2.8, "lifetime_ps": 110, "percent_of_heat": 2.3}, {"branch": 2, "at": "q = (1/21, 0, 0)", "equivalent_wavevectors": 6, "frequency_cm-1": 7, "speed_km_per_s": 2.0, "lifetime_ps": 86, "percent_of_heat": 2.1}, {"branch": 1, "at": "q = (1/21, 0, 1/3)", "equivalent_wavevectors": 6, "frequency_cm-1": 9, "speed_km_per_s": 1.4, "lifetime_ps": 140, "percent_of_heat": 1.7}, {"branch": 2, "at": "q = (1/21, 1/21, 1/3)", "equivalent_wavevectors": 12, "frequency_cm-1": 14, "speed_km_per_s": 2.0, "lifetime_ps": 38, "percent_of_heat": 1.5}, {"branch": 1, "at": "q = (1/21, 0, 0)", "equivalent_wavevectors": 6, "frequency_cm-1": 7, "speed_km_per_s": 2.0, "lifetime_ps": 48, "percent_of_heat": 1.3}], "heat_capacity_weighted_anharmonic_linewidth_percent_of_frequency": 3.1, "cubic_forces_at_classical_thermal_displacements_percent_of_harmonic": 22, "four_phonon_percent_of_heat_carrying_phonons_scattering": 18, "tunnelling_percent_of_conductivity": 6}, "structure": {"cell": {"a": 4.384, "c": 24.277}, "sites": [["Tl", "3a", 0, 0, 0], ["Ho", "3b", 0, 0, 0.5], ["Te", "6c", 0, 0, 0.238]], "relaxed_in": "r²SCAN+rVV10", "starting_structure": "a calculated one from the Materials Project"}, "ground_state": {"method": "r²SCAN+rVV10", "program": "our DFT code", "energy_above_hull_meV_per_atom": 0, "magnetic_order_without_4f_moments": "none"}, "notes_on_the_results": {"notes": ["The conductivity would be 24% higher without four-phonon scattering, and 1% lower in the relaxation-time approximation.", "Our own correction for the longest sound waves, which phono3py's mesh samples poorly, gives 8% of the conductivity.", "The grains' walls are taken to scatter every phonon. The conductivity in grains includes 0.08 W/(m K) of tunnelling, which was calculated again with the walls' scattering added to the modes' widths. The values by axis within one grain include tunnelling.", "Tunnelling isn't calculated again for the mean values without four-phonon scattering and with one isotope of each element, but is held at 0.08 W/(m K).", "By the fitted force constants, the lowest optical mode at Γ is 44 cm⁻¹, moving the atoms mostly perpendicular to c, with 67% of its kinetic energy on Tl, 18% on Ho and 15% on Te; and the lowest mode of the waves that double the cell, at q = (0, 1/2, 1), is 31 cm⁻¹, with 69% of its kinetic energy on Tl, 19% on Te and 13% on Ho. Under 40 cm⁻¹ the fit can be off by tens of cm⁻¹, and can hide a weak instability. A mode can be low because its atoms are heavy, so these shares needn't show which atom is held most loosely.", "A separate calculation of its harmonic spectrum, by frozen waves, found no imaginary mode at its own wavevectors.", "The remaining notes are on the crystal's structure and ground state.", "The ground state's band edges weren't searched for again with spin–orbit coupling, so its gap with that may be too wide."]}, "run_times": {"this_property": ["Drawing of randomly displaced supercells: 1 s on 4 vCPUs (AMD EPYC).", "Our DFT code, r²SCAN+rVV10 single point, 58 runs: from 8 s (24 atoms, 12 k-points) to 31 s (32 atoms, 18 k-points) on 16 vCPUs (AMD EPYC), summing to 14 min.", "Our DFT code, r²SCAN+rVV10 single point, 54 runs: from 15 s (16 atoms, 2×2×2 k-mesh) to 46 s (20 atoms, 12 k-points) on 4 vCPUs (AMD EPYC), summing to 22 min.", "Our DFT code, r²SCAN DFPT permittivity and Born charges with their ground state (4 atoms, 108 k-points, 864-point k-mesh for the field's response in a reduced basis, 1,176-point k-mesh for the sum of the electric susceptibility): 3.8 min on 4 vCPUs (AMD EPYC).", "phono3py and FourPhonon, phonon Boltzmann transport with three-phonon scattering and randomly sampled four-phonon processes, after a fit of force constants to given forces (4 atoms, 3,969 three-phonon q-points): 3.1 min on 16 vCPUs (AMD EPYC).", "Together these used 6.3 vCPU-hours."]}}